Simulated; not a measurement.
{"formula": "GeSi", "space_group": "F-43m", "property": "point defect", "of": {"defect": "S on Ge's site"}, "method": {"name": "r²SCAN supercell at one k-point, searched from several starting structures in PBEsol, corrected for its size, and set against HSE06's band edges, with the energies of the states that are stable or nearly so from a larger supercell of 128 atoms", "program": "VASP 6.6.1, with our DFT code for the band edges and the permittivity, and pydefect 0.10.1 for the correction", "known_error": "This sort of defect wasn't checked systematically, but donors' levels deeper than 0.1 eV were 0.4 eV from measured ones on average, and anion vacancies' 0.6 eV; formation energies were 0.5 eV off for Schottky and Frenkel pairs, nearly all in halides, and a like calculation of neutral oxygen vacancies was 0.8 eV off; those tests had no larger supercell."}, "notes": ["Charges from +2 to 0 were calculated, in a supercell of 54 atoms whose images lie 11.8 Å apart. There, at one mean-value k-point, away from Γ, VASP relaxed eleven defect structures with PBEsol, and then, with r²SCAN, the best at each charge that the defect held. A relaxation stops, often at its first step in the second functional, once it is predicted to gain under 4 meV more in the first or 8 meV in the second, and that gain is counted. One that runs out of steps may have up to 50 meV left. The size correction (after Kumagai and Oba) uses a static permittivity of 13.0.", "Only the nearest neighbours are listed, so longer bonds may be left out."], "caution": "Some of these results are doubtful; see the notes after them.", "structure": {"cell": {"a": 5.545}, "sites": [["Ge", "4a", 0, 0, 0], ["Si", "4c", 0.25, 0.25, 0.25]], "relaxed_in": "r²SCAN", "starting_structure": "a calculated one from the Materials Project"}, "values": {"host_band_gap_eV": 1.1, "stable_charges": [2, 1, 0], "further_charges_may_be_stable": true, "transition_levels": [{"charges": "+2/+1", "above_valence_band_eV": 0.25, "below_conduction_band_eV": 0.85}, {"charges": "+1/0", "above_valence_band_eV": 0.73, "below_conduction_band_eV": 0.37}], "formation_energy_with_fermi_level_at_valence_band_top_eV": {"+2": 1.98, "+1": 2.23, "0": 2.96}, "formation_energy_with_fermi_level_in_mid_gap_eV": 2.77, "growth_for_these_energies": {"favours_the_defect": "most", "chemical_potentials_from_elements_at_0_K_eV": {"S": -1.14, "Ge": 0.0}, "in_equilibrium_with": ["the phases into which the crystal would decompose, in its place", "elemental Ge", "elemental Si", "solid SiS₂ from the Materials Project"]}, "unpaired_electrons": {"+2": 0, "+1": 1, "0": 0}, "capture_of_a_carrier": {"charge_before": 0, "captures": "hole", "zero_phonon_line_eV": 0.73, "relaxation_energy_eV": 0.08, "mean_phonon_energy_meV": null, "huang_rhys_factor": null, "classical_barrier_to_nonradiative_capture_eV": null, "emission_peak_if_radiative_eV": 0.65, "emission_width_at_300_K_eV": 0.15}}, "ground_state": {"method": "r²SCAN", "program": "our DFT code", "energy_above_hull_meV_per_atom": 13, "magnetic_order": "none"}, "notes_on_the_results": {"notes": ["Aligned by the mean electrostatic potential, HSE06's valence-band top lies 0.20 eV below r²SCAN's, and its conduction-band bottom 0.13 eV above r²SCAN's, whose gap is 0.78 eV with the supercell's settings. Unless it is said below, a deep level stays put while those edges move, so its depth changes by that edge's shift.", "With r²SCAN, VASP also relaxed the states that are stable or nearly so in a larger supercell, of 128 atoms whose images lie 15.7 Å apart, and corrected them likewise. That changed their energies by −0.04 eV at +2, +0.07 eV at +1 and +0.09 eV at 0. The results include those changes, while the structures, the relaxation that follows a capture and any other state's energy are the first cell's. Counting from the valence-band top, the first cell alone gave (+2/+1) at 0.13 eV; (+1/0) at 0.72 eV. A still larger cell might move (+2/+1) by up to as much again, either way.", "At a charge of +2, it has 4 Si at 2.42 to 2.48 Å, where Ge had 4 Si at 2.40 Å. At a charge of +1, with one unpaired electron and 67% of the atoms' spin on two Si and one S, it has 4 Si at 2.40 to 2.50 Å, where Ge had 4 Si at 2.40 Å. At a charge of 0, it has 4 Si at 2.37 to 2.50 Å, where Ge had 4 Si at 2.40 Å.", "These energies put the crystal 13 meV per atom above its competing phases of other formulas, which is within the functional's error, so it is taken as level with them, which narrows the chemical potentials' range or fixes them.", "At a charge of 0 the defect can capture a hole from the valence-band top, which frees 0.73 eV. The atoms then move, by 1.5 amu^½ Å in mass-weighted distance, and give 0.08 eV to phonons, so the emission peaks at 0.65 eV. They relax too little within the cell for the phonons' energy to be told from noise, but by a classical estimate the band is 0.15 eV wide at half its height at 300 K. As it came, that energy is 34 meV, for a Huang–Rhys factor of 2.3, which is only for information. The two states' parabolas cross 1.4 eV up, which is the classical barrier to capture without light. Any error in HSE06's gap passes into these energies. With so little relaxation the barrier can't be told from noise either. In our tests in GaN, this method's emission peaks were 0.15 to 0.9 eV too low.", "No run was made at a negative charge, since the search stops where PBEsol shows no level of the defect's own for more electrons, so such a state isn't ruled out. That near the valence-band top, and at so high a charge, (+2/+1) may not lie in the gap at all, given the error of the correction for the cell's size.", "Another form of this crystal is 5 meV per atom lower, so this one may be unstable to a distortion that this supercell can't hold.", "The functionals r²SCAN, HSE06 and DD-RSH-CAM agree that this defect can turn positive (a donor level), and that it is stable at a charge of +2, +1 and 0. A level counts here however deep it is, and needn't dope the crystal. Further charges may be stable in each. Of the levels that can be compared, (+2/+1) differs most: r²SCAN, HSE06 and DD-RSH-CAM put it 23%, 37% and 33% of the way up their gaps, and differ by 14% of the gap. These results aren't independent: each hybrid starts from r²SCAN's structures and spins and tries no other charge, and r²SCAN takes HSE06's band edges.", "Across a series of dopants on Ge's site in this crystal, r²SCAN, HSE06 and DD-RSH-CAM mostly agree on the trend of the levels that all three give as values. Among 18 dopants, 131 pairs of those levels have the same charges and lie at least 5% of the gap apart in some functional, and all three put 125 of these pairs in the same order. That leaves out any level that one of them doesn't settle, on which they may agree less. On whether a dopant can turn positive, negative, both or neither anywhere in the gap, they agree for 22 of the 24 whose stable charges all three give.", "The remaining notes are on the crystal's structure and ground state.", "At its size, the gap in r²SCAN is typically 20 to 40% too narrow, by our tests, and can be under half the real one."]}, "run_times": {"this_property": ["Our DFT code, r²SCAN single point (2 atoms, 6×6×6 k-mesh): 2 s on 4 vCPUs (AMD EPYC 9R05).", "Our DFT code, HSE06 single point with band energies (2 atoms, 7×7×7 k-mesh, bands at 3 k-points): 6 s on 16 vCPUs (AMD EPYC).", "Our DFT code, r²SCAN single point with band energies (2 atoms, 432 k-points, bands at 4 k-points): 3 s on 4 vCPUs (Intel Xeon 6975P-C).", "Our DFT code, r²SCAN DFPT Γ-point phonons, permittivity and Born charges with their ground state (2 atoms, 7×7×7 k-mesh, 10×10×10 k-mesh for the density and further k-points of its own for the field's response): 12 s on 4 vCPUs (Intel Xeon 6975P-C).", "pydefect, finite-size charge corrections, 11 runs: 1 to 3 s each on 4 vCPUs (AMD EPYC), summing to 22 s.", "Its runs, timed or not, include those on the perfect crystal, and any on an element, but not those behind its hull of competing phases."]}}